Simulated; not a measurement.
{"formula": "Ca3PtO6", "space_group": "R-3", "property": "plasma frequency and Fermi velocity", "method": {"name": "r²SCAN", "program": "The DFT code and BoltzTraP2 26.3.1", "known_error": "In our tests on 28 metals, its plasma frequencies missed the measured ones by 13% in the median and were mostly too high, most of all in the magnets Fe and FeSn, at 1.7 and 2.6 times the measured."}, "notes": ["BoltzTraP2 interpolated the bands from 1136 irreducible k-points. The sums over the Fermi surface are at 300 K, without spin–orbit coupling. The plasma frequency is Drude's, unscreened. All electrons are taken to have one mean free path λ, which isn't calculated. Correlations that make electrons heavier are left out.", "These are the figures of the magnetic order that is given, and can change much with that order.", "The remaining notes are on the crystal's structure and ground state.", "Without a U, r²SCAN can turn an insulating oxide or halide with moments into a metal.", "The magnetic orders were compared without spin–orbit coupling, which is strong on Pt, and can change which is lowest.", "r²SCAN can give a metal moments that are too large, or that the real one lacks, and can choose the wrong order."], "caution": "The crystal's structure or ground state is in some doubt; see the notes after the results.", "values": {"plasma_frequency_eV": 1.11, "rms_fermi_velocity_1e5_m_per_s": 1.04, "resistivity_times_mean_free_path_1e-16_ohm_m2": 44.3, "lowest_plasma_frequency_eV": 0.92, "highest_plasma_frequency_eV": 1.19, "resistivity_times_mean_free_path_along_best_axis_1e-16_ohm_m2": 38.6, "resistivity_times_mean_free_path_along_worst_axis_1e-16_ohm_m2": 62.9, "spin_polarisation_of_current_percent": -100}, "structure": {"cell": {"a": 9.389, "c": 10.899}, "sites": [["Ca", "18f", 0.0419, 0.2692, 0.2023], ["Pt", "3a", 0, 0, 0], ["Pt", "3b", 0, 0, 0.5], ["O", "18f", 0.0268, 0.1872, 0.4028], ["O", "18f", 0.0273, 0.1806, 0.8945]], "relaxed_in": "r²SCAN", "starting_structure": "a calculated one from the Open Quantum Materials Database"}, "ground_state": {"method": "r²SCAN", "program": "dft", "energy_above_hull_meV_per_atom": 63, "magnetic_order": "ferromagnetic"}, "notes_on_the_results": {"notes": ["The plasma frequency is 1.19 eV in the ab plane and 0.92 along c, with a root mean square of 1.11.", "The resistivity times λ is 38.6 × 10⁻¹⁶ Ω m² in the ab plane and 62.9 along c, with a harmonic mean of 44.3.", "The mean plasma frequency is 0.00 eV for the majority spin and 1.11 eV for the minority spin, which add in squares. In these sums the two spins have 0.00 and 0.61 states per eV and atom. With one relaxation time, the current's spin polarisation is 100%, in favour of the minority spin.", "The remaining notes are on the crystal's structure and ground state.", "Spin–orbit coupling takes the ground state's density of states at the Fermi level from 0.56 to 0.30 per eV per atom. So large a change may come from a sharp peak, and is then unreliable.", "By the formula's charges, its Pt has four 5d electrons, and in an octahedron spin–orbit coupling usually leaves such an ion with no moment (J = 0). So the real crystal may well have no moments on Pt, and no order of them. In our tests K₂OsBr₆ and Ba₂YIrO₆ kept their moments even with the coupling, though both are really non-magnetic (Warzanowski et al., doi:10.1103/PhysRevB.108.125120, 2023; and Hammerath et al., arXiv:1707.06027, 2017).", "Spin–orbit coupling takes the ground state's largest spin moment from 0.63 to 0.43 μB."]}, "run_times": {"this_property": ["r²SCAN single point with band energies, 8 runs (20 atoms, 8×8×8 k-mesh, spin-polarised): from 39 s (bands at 46 k-points) to 92 s (bands at 320 k-points) on 16 vCPUs (AMD EPYC), summing to 8.7 min.", "BoltzTraP2, band interpolation and Boltzmann transport, 4 runs (20 atoms, 8 bands): from 5 s (46 irreducible k-points) to 11 s (1,136 irreducible k-points) on 4 vCPUs (AMD EPYC), summing to 27 s.", "Together these used 2.4 vCPU-hours."]}}